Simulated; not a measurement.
{"formula": "Sr3MgIrO6", "space_group": "R-3c", "property": "relaxed structure and formation energy", "method": {"name": "r²SCAN", "program": "Our DFT code, and our DFT code for spin–orbit coupling, in r²SCAN's locally collinear form", "known_error": "On oxides and halides in our tests, it missed measured formation enthalpies by 0.07 eV per atom and volumes by 1% on average."}, "notes": ["A learned potential took the relaxation's first steps, and DFT finished it. No distortion of lower symmetry was looked for, except any that an order of spins or orbitals brings, so the crystal may be unstable against one.", "The values with spin–orbit coupling rest on a further run, with no atom moved and the spins started along c. All the others leave it out. In our tests on six compounds, our DFT code and VASP differed by 0.01 eV per atom on average in the coupling's effect on the formation energy.", "The hull is built from a list of measured and predicted phases of these elements, in the same method. Most of those were relaxed by a learned potential and then loosely by DFT, which in a few left the potential's cell as it was.", "In our tests the cohesive energies of 22 transition metals missed by 0.4 eV per atom on average, and a compound carries its elements' errors in proportion.", "Our list of phases has no other structure of this formula, so none was compared.", "Its two gaps alone don't show whether spin–orbit coupling has inverted the bands.", "The magnetic orders were compared without spin–orbit coupling, which is strong on Ir, and can change which is lowest.", "r²SCAN can choose the wrong magnetic order, or give one to a crystal that really has none."], "caution": "Some of these results are doubtful; see the notes after them.", "structure": {"cell": {"a": 9.643, "c": 11.097}, "sites": [["Sr", "18e", 0.3649, 0, 0.25], ["Mg", "6a", 0, 0, 0.25], ["Ir", "6b", 0, 0, 0], ["O", "36f", 0.0205, 0.1718, 0.3847]], "relaxed_in": "r²SCAN", "before_relaxation": {"source": "a calculated one from the Materials Project", "space_group": "R-3c", "cell": {"a": 9.661, "c": 11.101}, "sites": [["Sr", "18e", 0.365, 0, 0.25], ["Mg", "6a", 0, 0, 0.25], ["Ir", "6b", 0, 0, 0], ["O", "36f", 0.0199, 0.1718, 0.3842]]}}, "values": {"formation_energy_eV_per_atom": -2.502, "energy_above_hull_meV_per_atom": 0, "cohesive_energy_eV_per_atom": 5.34, "band_gap_eV": 0.08, "gap_is_direct": false, "least_direct_gap_eV": 0.22, "density_g_per_cm3": 6.41, "volume_Å3_per_atom": 13.54, "magnetic_order": "ferromagnetic", "kind_of_order_is_decided_in_this_method": false, "net_moment_μB_per_formula_unit": 1.0, "formation_energy_with_spin_orbit_eV_per_atom": -2.517, "band_gap_with_spin_orbit_eV": 0.35, "dimensions_of_bonding": 3, "is_polar": false, "nearest_neighbours_Å": {"Ir–O": 2.02, "Mg–O": 2.17, "Sr–O": 2.47}, "neighbours": {"Sr": "8 O at 2.47 to 2.72 Å", "Mg": "6 O at 2.17 Å [MgO₆ trigonal prism]", "Ir": "6 O at 2.02 Å [IrO₆ octahedron, angles 84 to 96°]", "O": "1 Ir at 2.02 Å, 1 Mg at 2.17 Å and 4 Sr at 2.47 to 2.72 Å"}, "shortest_distances_of_other_pairs_Å": {"Mg–Ir": 2.77, "Sr–Ir": 3.21, "Sr–Mg": 3.52, "Sr–Sr": 3.59}, "lowest_mixture_of_other_formulas": [{"formula": "Sr4IrO6", "space_group": "R-3c", "share_of_atoms": 0.625, "formation_energy_eV_per_atom": -2.502, "structure_is_from": "the Materials Project"}, {"formula": "Sr2MgIrO6", "space_group": "Fm-3m", "share_of_atoms": 0.227, "formation_energy_eV_per_atom": -2.317, "structure_is_from": "the Materials Project"}, {"formula": "MgO", "space_group": "Fm-3m", "share_of_atoms": 0.136, "formation_energy_eV_per_atom": -2.973, "structure_is_from": "the Materials Project"}, {"formula": "Ir", "share_of_atoms": 0.011}], "energy_above_that_mixture_meV_per_atom": -6}, "notes_on_the_results": {"notes": ["The formation energy is relative to fcc Sr (ferromagnetic in r²SCAN, unlike the real metal; the moments lower it by about 8 meV per atom), hcp Mg, fcc Ir and O₂ molecules.", "The relaxed crystal is itself among the listed phases, one from the Materials Project, and the Materials Project or the COD lists a sample in its space group.", "The magnetic order is undecided, since the lowest states are too close to rank with confidence.", "A distortion to a lower symmetry strains the crystal by up to 1.1% and shifts atoms by up to 0.05 Å, which is averaged out in the structure that is given. Before that averaging, Ir has 6 O (4 at 2.00 and 2 at 2.06 Å).", "The band gap is indirect, from the zone-boundary point k = (0.5, 0.5, 0) to a point near k = (0.14, 0, 0.45). Both edges of the gap belong to the minority spin. The least direct gap within one spin lies at the zone-boundary point k = (0.5, 0.5, 0). Here k is in the reciprocal axes of the conventional cell.", "Without a U, the gap in r²SCAN of a compound with moments on an open d shell can be several times too narrow.", "Spin–orbit coupling takes its largest spin moment from 0.47 to 0.12 μB.", "The two runs' gaps are 0.35 eV with the coupling and 0.10 eV without it. The gap with the coupling is given as it stands, so its difference from the ground state's own gap includes the change of PAW data. With the coupling, single spins ended up to 38° from their starting order and axis, so its changes include that.", "With spin–orbit coupling, Ir's spin density can point many ways within each atom, and r²SCAN has no unique form for that. The run with it takes the locally collinear form, which follows the spin's direction at each point. The gap and Ir's spin can depend strongly on that choice, and on the code. The projected form, which is our DFT code's default and takes only the spin along one axis, tends to give narrower gaps, and the multicollinear form wider ones. None is known to be the most accurate. We haven't tested this form's energies or densities of states against another code."]}, "run_times": {"relaxation_and_ground_state": ["Our DFT code, r²SCAN single point, 3 runs (22 atoms): from 10 s (108 k-points, light settings) to 25 s (80 k-points, spin-polarised, light settings) on 4 vCPUs (AMD EPYC), summing to 54 s.", "Our DFT code, r²SCAN single point, 20 runs (spin-polarised): from 10 s (22 atoms, 128 k-points, light settings) to 11 min (88 atoms, 32 k-points, light settings) on 16 vCPUs, summing to 45 min.", "Our DFT code, r²SCAN single point (88 atoms, 128 k-points, spin-polarised): 6.1 min on 32 vCPUs (AMD EPYC).", "Our DFT code, r²SCAN relaxation, 3 runs (spin-polarised): from 54 s (22 atoms, 128 k-points, 5 steps) to 7.5 min (44 atoms, 72 k-points, 12 steps) on 16 vCPUs (AMD EPYC), summing to 16 min.", "Our DFT code, r²SCAN relaxation (88 atoms, 32 k-points, spin-polarised, 11 steps): 2.7 h on 32 vCPUs (Intel Xeon).", "Our DFT code, r²SCAN relaxation, with its SCF unconverged (88 atoms, 32 k-points, spin-polarised): 32 min on 16 vCPUs (Intel Xeon).", "Our DFT code, r²SCAN single point with band energies, 2 runs (22 atoms, 320 k-points, spin-polarised): 1.8 min (bands at 24 k-points) and 2.9 min (bands at 217 k-points) on 16 vCPUs (Intel Xeon).", "Our DFT code, r²SCAN single point with band energies (22 atoms, 96 k-points, bands at 16 k-points, spin-polarised): 76 s on 16 vCPUs (Intel Xeon).", "Our DFT code, r²SCAN+SOC single point with band energies (22 atoms, 96 k-points, bands at 16 k-points, with a search for the band edges over many further k-points): 5.3 min on 16 vCPUs (Intel Xeon).", "Together these used 119 vCPU-hours."]}}